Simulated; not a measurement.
{"formula": "Sc4MgCu5", "space_group": "P4/mmm", "property": "electric field gradients and quadrupole couplings", "method": {"name": "r²SCAN", "program": "dft", "known_error": "In our tests on 74 crystals, 83 quadrupole couplings of various elements lay typically 10% from the measured ones, and within 25% four times in five, though small ones can be far off."}, "caution": "Some of these results are doubtful; see the notes after them.", "structure": {"cell": {"a": 3.22, "c": 16.078}, "sites": [["Sc", "2g", 0, 0, 0.1969], ["Sc", "2g", 0, 0, 0.3988], ["Mg", "1a", 0, 0, 0], ["Cu", "1d", 0.5, 0.5, 0.5], ["Cu", "2h", 0.5, 0.5, 0.0985], ["Cu", "2h", 0.5, 0.5, 0.297]], "relaxed_in": "r²SCAN", "starting_structure": "a calculated one from the Alexandria database"}, "values": {"sites": null}, "ground_state": {"method": "r²SCAN", "program": "dft", "energy_above_hull_meV_per_atom": 20, "magnetic_order": "none"}, "notes_on_the_results": {"notes": ["The gradients are for atoms at rest. Vzz is the tensor's principal value of largest size, in 10²¹ V/m², and η its asymmetry. C_Q is the size of eQVzz/h, for ⁶³Cu, which has spin 3/2 and Q = −220 mb (Stone, IAEA, INDC(NDS)-0833, 2021). A site's number counts its element's sites in the structure's order. None is given as a value, since a gradient at Cu didn't settle.", "The gradient at Cu1 didn't settle, since its Vzz of about +0.16 changes by 0.05 on a coarser mesh of k-points.", "At Cu2, Vzz = −0.57 along c and η = 0, so ⁶³Cu has C_Q = 3.04 MHz and its NQR line at 1.52 MHz. A coarser mesh of k-points changes it by 8%.", "At Cu3, Vzz = −0.024 along c and η = 0, so ⁶³Cu has C_Q = 0.126 MHz and its NQR line at 0.063 MHz. A coarser mesh of k-points changes it by 73%.", "By Löwdin's projections, Cu2's d orbitals hold 9.76 electrons, and dxy + dx²−y² − (dxz + dyz)/2 − dz² is −0.01, with z along the axis of Vzz; Cu3's d orbitals hold 9.68 electrons, and dxy + dx²−y² − (dxz + dyz)/2 − dz² is 0.00, with z along the axis of Vzz. These counts move charge from anions to cations, so they compare only between sites with like neighbours, and to about 0.03 electron. A positive imbalance makes Vzz more positive, but uneven p orbitals, which aren't counted, often outweigh it.", "Vzz at other sites: Sc1 −0.15, Sc2 −0.34, Mg −0.41.", "At another element's site that isn't called unsure, a coarser mesh of k-points may change the gradient by up to a quarter, or by 0.04 × 10²¹ V/m² where it is small."]}, "run_times": {"this_property": ["r²SCAN single point with electric field gradients, 2 runs (10 atoms): 11 s (1,176 k-points) and 14 s (2,400 k-points) on 16 vCPUs.", "r²SCAN single point (10 atoms, 512 k-points): 29 s on 4 vCPUs (AMD EPYC).", "Together these used 8.6 vCPU-minutes."]}}